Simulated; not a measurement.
{"formula": "Co4Pt", "space_group": "Imma", "property": "plasma frequency and Fermi velocity", "method": {"name": "r²SCAN", "program": "The DFT code and BoltzTraP2 26.3.1", "known_error": "In our tests on 28 metals, its plasma frequencies missed the measured ones by 13% in the median and were mostly too high, most of all in the magnets Fe and FeSn, at 1.7 and 2.6 times the measured."}, "notes": ["BoltzTraP2 interpolated the bands from 2044 irreducible k-points. The sums over the Fermi surface are at 300 K, without spin–orbit coupling. The plasma frequency is Drude's, unscreened. All electrons are taken to have one mean free path λ, which isn't calculated. Correlations that make electrons heavier are left out.", "These are the figures of the magnetic order that is given, and can change much with that order.", "The remaining notes are on the crystal's structure and ground state.", "r²SCAN puts the magnetic metals Cr, Fe and Co too low in energy beside many of their compounds, so one that has been made can seem unstable, most of all where that element is among its competing phases.", "r²SCAN can give a metal moments that are too large, or that the real one lacks, and can choose the wrong order."], "values": {"plasma_frequency_eV": 5.19, "rms_fermi_velocity_1e5_m_per_s": 4.51, "resistivity_times_mean_free_path_1e-16_ohm_m2": 11.7, "lowest_plasma_frequency_eV": 4.91, "highest_plasma_frequency_eV": 5.7, "resistivity_times_mean_free_path_along_best_axis_1e-16_ohm_m2": 9.27, "resistivity_times_mean_free_path_along_worst_axis_1e-16_ohm_m2": 15.7, "spin_polarisation_of_current_percent": 72}, "structure": {"cell": {"a": 3.917, "b": 5.07, "c": 11.961}, "sites": [["Co", "4a", 0, 0, 0], ["Co", "4e", 0, 0.25, 0.3895], ["Co", "8h", 0, 0.0155, 0.2003], ["Pt", "4e", 0, 0.25, 0.6067]], "relaxed_in": "r²SCAN", "starting_structure": "a calculated one from the Alexandria database"}, "ground_state": {"method": "r²SCAN", "program": "dft", "energy_above_hull_meV_per_atom": 50, "magnetic_order": "ferromagnetic"}, "notes_on_the_results": {"notes": ["The plasma frequency is 5.70 eV along b, 4.92 along a and 4.91 along c, with a root mean square of 5.19.", "The resistivity times λ is 9.27 × 10⁻¹⁶ Ω m² along b, 11.8 along a and 15.7 along c, with a harmonic mean of 11.7.", "The mean plasma frequency is 4.82 eV for the majority spin and 1.93 eV for the minority spin, which add in squares. In these sums the two spins have 0.13 and 0.47 states per eV and atom, with root-mean-square velocities of 9.10 and 1.89 × 10⁵ m/s. With one relaxation time, the current's spin polarisation is 72%, in favour of the majority spin."]}, "run_times": {"this_property": ["r²SCAN single point with band energies, 13 runs (10 atoms, 960 k-points, spin-polarised): from 14 s (bands at 110 k-points) to 64 s (bands at 320 k-points) on 16 vCPUs, summing to 8.4 min.", "BoltzTraP2, band interpolation and Boltzmann transport, 4 runs (10 atoms, 18 bands): from 47 s (110 irreducible k-points) to 64 s (2,044 irreducible k-points) on 4 vCPUs (Intel Xeon), summing to 3.4 min.", "Together these used 2.5 vCPU-hours."]}}